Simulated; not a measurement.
{"formula": "SrGa2S4", "space_group": "Fddd", "property": "relaxed structure and ground state", "method": {"name": "PBE", "program": "VASP 6.6.1", "in_general": "The crystal is relaxed with density functional theory in VASP, a plane-wave PAW code, using PBE, a GGA functional, with spin. DFT starts from a learned potential's guess (PET-MAD or PET-OMat) where that lies near the starting structure, and from the starting structure too where the guess goes far. A few collinear magnetic orders are tried wherever a moment survives, and the relaxation keeps the starting symmetry unless such an order lowers it. All this is at 0 K, for perfectly ordered crystals, without zero-point energy, spin–orbit coupling, a Hubbard U or long-range dispersion forces. VASP gives the energies, forces and stresses, and our own optimiser moves the atoms and the cell, with the stress corrected for the finite cutoff."}, "values": {"volume_Å3_per_atom": 24.32, "density_g_per_cm3": 3.47, "formation_energy_eV_per_atom": -1.178, "band_gap_eV": 2.87, "least_direct_gap_eV": 2.88, "magnetic_order": "none"}, "structure": {"origin_choice": 2, "cell": {"a": 12.356, "b": 20.765, "c": 21.235}, "sites": [["Sr", "8a", 0.125, 0.125, 0.125], ["Sr", "8b", 0.125, 0.125, 0.625], ["Sr", "16g", 0.125, 0.125, 0.3733], ["Ga", "32h", 0.0863, 0.3035, 0.2498], ["Ga", "32h", 0.1233, 0.2632, 0.7505], ["S", "32h", 0.0011, 0, 0.9181], ["S", "32h", 0.0011, 0.2503, 0.6684], ["S", "32h", 0.0054, 0.3455, 0.499], ["S", "32h", 0.0159, 0.0774, 0.751]], "relaxed_in": "PBE", "starting_structure": "a calculated one from the Materials Project", "before_relaxation": {"space_group": "Fddd", "origin_choice": 2, "cell": {"a": 12.242, "b": 20.575, "c": 20.993}, "sites": [["Sr", "8a", 0.125, 0.125, 0.125], ["Sr", "8b", 0.125, 0.125, 0.625], ["Sr", "16g", 0.125, 0.125, 0.3733], ["Ga", "32h", 0.0857, 0.3034, 0.2499], ["Ga", "32h", 0.1235, 0.2628, 0.7504], ["S", "32h", 0.001, 0, 0.9179], ["S", "32h", 0.0011, 0.2503, 0.6683], ["S", "32h", 0.0061, 0.3452, 0.499], ["S", "32h", 0.0149, 0.0772, 0.751]]}}, "notes_on_the_results": {"notes": ["Relaxed SrGa₂S₄: space group Fddd, 56 atoms in the primitive cell, 24.32 Å³ per atom, 3.47 g/cm³", "Neighbours: Sr1, Sr2 and Sr3 have 8 S at 3.14 to 3.17 Å. Ga1 and Ga2 have 4 S at 2.27 to 2.33 Å [GaS₄, with angles of 96 to 124°]. S1 and S2 have 2 Ga at 2.32 to 2.33 Å (83 to 84° apart) and 2 Sr at 3.14 to 3.17 Å. S3 and S4 have 2 Ga at 2.27 to 2.33 Å (113° apart) and 2 Sr at 3.15 Å. The shortest Ga–Ga distance is 3.08 Å and Sr–Ga 3.92 Å.", "Formation energy: −1.178 eV per atom, from fcc Sr (space group Fm-3m), α-Ga (space group Cmce) and orthorhombic S₈ (space group Fddd).", "Magnetism: no moments survive from a start with parallel spins.", "Band gap (PBE): 2.87 eV, indirect, from a point near k = (0, 0.77, 0) to a point near k = (0, 0.33, 0). At their nearest, the two edges' k-points lie 0.13 Å⁻¹ apart. The least direct gap is 2.88 eV, at a point near k = (0, 0.44, 0). Here k is in the reciprocal axes of the conventional cell."]}, "run_times": {"this_calculation": ["The learned potential PET-MAD, first guess at the structure, which DFT may not use (56 atoms): 9 s on 4 vCPUs (AMD EPYC).", "VASP, PBE single point, 2 runs (56 atoms): 4.3 min (4 k-points, spin-polarised, light settings) and 11 min (16 k-points) on 32 vCPUs (AMD EPYC).", "The learned potential PET-OMat, finite-difference Hessian to precondition DFT's relaxation (56 atoms): 11 s on 4 vCPUs (AMD EPYC).", "VASP, PBE relaxation (56 atoms, 4 k-points, 4 steps): 13 min on 32 vCPUs (Intel Xeon).", "VASP, PBE single point with band energies (56 atoms, 2×2×2 k-mesh, bands at 71 k-points): 34 min on 32 vCPUs (AMD EPYC).", "Together these used 34 vCPU-hours."]}}